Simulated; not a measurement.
{"formula": "ScNiPtGa", "space_group": "P-3m1", "property": "orbital make-up of the electronic states", "method": {"name": "r²SCAN, with Löwdin's projections of the states", "program": "our DFT code", "known_error": "In our tests on 61 crystals, our DFT code and VASP agreed within 0.05 eV on a centre and 1 point on a share nine times in ten, but another choice of orbitals often changes a share by 10 to 60% of itself, and typically moves a centre by 0.1 eV, or by 0.3 for an early metal's d and 0.7 for a metal's p."}, "notes": ["Our DFT code projects the states on free atoms' orbitals, made orthogonal by Löwdin's method, and our own script averages over energy, so counts and shares are approximate.", "A shell's centre is the mean energy of the middle 80% of its filled states, over all its element's atoms, and its marks are the means around their 10% and 90% points. Its count includes its share of the bonds, so a formally empty shell has one too.", "Energies are from the Fermi level, and states are counted down to −12 eV, or −17 for Sc 3d, Ga 4s and Ga 4p. A shell may have gaps between its marks, so its centre is a mean and needn't be a level. Weight in a distant band can pull a mark far out, and the centre too.", "Densities of states are of both spins, and are converged to about 5%, except beside narrow peaks and in dips. Those at the Fermi level are averaged over about 0.1 eV, so beside a steep edge they take in its tail.", "The rest of the states lies in shells that aren't named, such as most elements' outer s, or in no orbital, as between the atoms. Most metals' empty p shells aren't projected on, so their neighbours' counts and shares take in part of that weight.", "The d shell of Sc is wide enough to take in part of the neighbours' states, so its weight in the filled states and at the Fermi level can be too high.", "These states are calculated without spin–orbit coupling, which would split Pt 5d."], "values": {"filled_shells": {"Sc 3d": {"electrons_per_atom": 1.8, "centre_eV": -2.39, "lower_mark_eV": -5.6, "upper_mark_eV": -0.3}, "Ni 3d": {"electrons_per_atom": 8.9, "centre_eV": -1.76, "lower_mark_eV": -3.1, "upper_mark_eV": -0.9}, "Pt 5d": {"electrons_per_atom": 9.0, "centre_eV": -3.72, "lower_mark_eV": -5.4, "upper_mark_eV": -2.0}, "Ga 4s": {"electrons_per_atom": 1.3, "centre_eV": -7.0, "lower_mark_eV": -9.1, "upper_mark_eV": -1.8}, "Ga 4p": {"electrons_per_atom": 2.4, "centre_eV": -3.49, "lower_mark_eV": -6.3, "upper_mark_eV": -0.5}}, "states_at_the_fermi_level_per_eV_per_atom": 0.58, "mean_states_per_eV_per_atom_in_ranges_from_the_fermi_level": {"−1.5 to 0 eV": 1.07, "−0.3 to 0 eV": 0.55, "0 to 0.3 eV": 0.57, "0 to 1.5 eV": 0.43}, "shares_at_the_fermi_level_percent": {"Ga 4p": 27, "Sc 3d": 26, "Ni 3d": 23, "Pt 5d": 7, "Ga 4s": 2, "the rest": 14}, "states_at_the_fermi_level_per_eV_per_atom_of_its_element": {"Sc 3d": 0.61, "Ni 3d": 0.54, "Pt 5d": 0.17, "Ga 4s": 0.037, "Ga 4p": 0.63}}, "structure": {"cell": {"a": 4.159, "c": 8.396}, "sites": [["Sc", "2d", "1/3", "2/3", 0.2367], ["Ni", "2d", "1/3", "2/3", 0.9268], ["Pt", "2d", "1/3", "2/3", 0.6043], ["Ga", "1a", 0, 0, 0], ["Ga", "1b", 0, 0, 0.5]], "relaxed_in": "r²SCAN", "starting_structure": "a calculated one from the Open Quantum Materials Database"}, "ground_state": {"method": "r²SCAN", "program": "our DFT code", "energy_above_hull_meV_per_atom": 47, "magnetic_order": "none"}, "notes_on_the_results": {"notes": ["Within 1.5 eV of the Fermi level the density of states, per eV and atom and averaged over about 0.1 eV, is highest (2.20) at −1.10 eV. It stays above half of that from −1.53 to −0.88 eV, which reaches beyond those 1.5 eV. Within 1.5 eV of the Fermi level it is lowest (0.21) at +0.80 eV."]}, "run_times": {"this_property": ["Our DFT code, r²SCAN single point with density of states (8 atoms, 500 k-points, 2,592-point k-mesh for the density of states): 9 s on 16 vCPUs (AMD EPYC)."]}}